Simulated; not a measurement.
{"formula": "Ba2GaSnN", "space_group": "P2_1/m", "property": "electric field gradients and quadrupole couplings", "method": {"name": "r²SCAN+rVV10", "program": "dft", "known_error": "In our tests on 74 crystals, 83 quadrupole couplings of various elements lay typically 10% from the measured ones, and within 25% four times in five, though small ones can be far off."}, "notes": ["The gradients are for atoms at rest. Vzz is the tensor's principal value of largest size. A coupling is the size of eQVzz/h, for the isotope's tabulated quadrupole moment Q (Stone, IAEA, INDC(NDS)-0833, 2021). A site's number counts its element's sites in the structure's order.", "Spin–orbit coupling is left out, which can move the gradients at and beside Sn. In our tests it moved some heavy elements' by next to nothing, and Bi's in Bi₂Se₃ by over half."], "caution": "Some of these results are doubtful; see the notes after them.", "structure": {"cell": {"a": 7.396, "b": 4.38, "c": 9.488, "beta": 109.2}, "sites": [["Ba", "2e", 0.1926, 0.25, 0.3743], ["Ba", "2e", 0.199, 0.25, 0.9641], ["Ga", "2e", 0.5517, 0.25, 0.7611], ["Sn", "2e", 0.6641, 0.25, 0.2978], ["N", "2e", 0.8201, 0.25, 0.8319]], "relaxed_in": "r²SCAN+rVV10", "starting_structure": "a calculated one, made by putting other elements into a structure from the Materials Project or the Crystallography Open Database and relaxing it with the learned potential PET-OMat"}, "values": {"sites": {"Ba1": {"Vzz_1e21_V_per_m2": 4.3, "asymmetry": 0.81, "isotope": "137Ba", "quadrupole_coupling_size_MHz": 24.5, "highest_NQR_line_MHz": 13.5}, "Ba2": {"Vzz_1e21_V_per_m2": -5.27, "asymmetry": 0.4, "isotope": "137Ba", "quadrupole_coupling_size_MHz": 30.1, "highest_NQR_line_MHz": 15.4}, "Ga": {"Vzz_1e21_V_per_m2": 15.4, "asymmetry": 0.7, "Vzz_axis": "along c", "isotope": "69Ga", "quadrupole_coupling_size_MHz": 63.6, "highest_NQR_line_MHz": 34.3}, "Sn": {"Vzz_1e21_V_per_m2": 9.48, "asymmetry": 0.09}, "N": {"Vzz_1e21_V_per_m2": -2.26, "asymmetry": 0.42, "isotope": "14N", "quadrupole_coupling_size_MHz": 1.12, "highest_NQR_line_MHz": 0.956}}}, "ground_state": {"method": "r²SCAN+rVV10", "program": "dft", "energy_above_hull_meV_per_atom": 0, "magnetic_order": "none"}, "notes_on_the_results": {"notes": ["By Löwdin's projections, Ga's p orbital along the axis of Vzz holds 0.58 electrons, and the two across it 0.69 each on average. These counts move charge from anions to cations, so they compare only between sites with like neighbours, and to about 0.03 electron. In our tests an imbalance of under 0.2 electron followed the gradient poorly.", "At Ba1, Ba2, Sn and N, a coarser mesh of k-points may change the gradient by up to a quarter, or by 0.04 × 10²¹ V/m² where it is small.", "Where the asymmetry is near 1, Vzz's sign and axis say little.", "The remaining notes are on the crystal's structure and ground state.", "The ground state's bands, in r²SCAN+rVV10, touch or overlap only slightly, and that functional can close a real gap."]}, "run_times": {"this_property": ["r²SCAN+rVV10 single point with electric field gradients, 2 runs (10 atoms): 35 s (672 k-points) and 61 s (1,404 k-points) on 16 vCPUs (AMD EPYC).", "r²SCAN+rVV10 single point (10 atoms, 320 k-points): 21 s on 16 vCPUs (AMD EPYC).", "Together these used 31 vCPU-minutes."]}}